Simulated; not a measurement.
{"formula": "Bi2NiInO6", "space_group": "Pc", "property": "refractive index and optical absorption", "method": {"name": "r²SCAN+U by independent particles, moved to HSE06's gap, without excitons, local fields, phonons or spin–orbit coupling", "program": "dft", "known_error": "We have no test on magnets, and in our tests on 54 other crystals with direct gaps over 1.2 eV, it missed the refractive index measured below the gap by 3% on average."}, "notes": ["HSE06 can hold up moments and open a false gap in a compound that is really a metal, as many with one d electron or a mixed valence are.", "The onsets share the error of HSE06's gap. In our tests on 44 magnetic insulators of 3d metals, HSE06 missed the measured gap, mostly an edge of absorption, by 0.7 eV on average, and was usually too wide.", "Coordinates of k are in the reciprocal axes of the conventional cell.", "The remaining notes are on the crystal's structure and ground state.", "In our tests on oxides of divalent Mn or Ni, the gap in r²SCAN with a U was mostly too narrow, by up to 1.8 eV.", "r²SCAN+U can choose the wrong magnetic order, or give one to a crystal that really has none."], "caution": "Some of these results are doubtful; see the notes after them.", "structure": {"cell": {"a": 5.467, "b": 5.913, "c": 9.606, "beta": 124.46}, "sites": [["Bi", "2a", 0, 0.1953, 0], ["Bi", "2a", 0.4476, 0.2959, 0.4679], ["Ni", "2a", 0.714, 0.2549, 0.2253], ["In", "2a", 0.2167, 0.2475, 0.729], ["O", "2a", 0.0796, 0.0822, 0.2632], ["O", "2a", 0.3399, 0.4296, 0.1813], ["O", "2a", 0.4381, 0.0315, 0.6442], ["O", "2a", 0.6042, 0.3005, 0.9833], ["O", "2a", 0.8325, 0.1877, 0.4674], ["O", "2a", 0.9456, 0.4255, 0.7933]], "relaxed_in": "r²SCAN+U (U = 2.4 eV on Ni)", "starting_structure": "a calculated one from the Alexandria database"}, "values": {"refractive_index_at_long_wavelengths": 2.83, "electronic_permittivity": 7.98, "refractive_index_at_589_nm": 2.22, "refractive_index_at_589_nm_by_polarisation": {"nearly perpendicular to the bc plane": 2.16, "at 5° from c": 2.22, "along b": 2.29}, "birefringence_at_long_wavelengths": 0.07, "birefringence_at_589_nm": 0.133, "abbe_number": null, "onset_of_direct_absorption_at_1_per_μm_eV": 1.16, "onset_above_band_gap_eV": 0.12, "onset_of_direct_absorption_at_10_per_μm_eV": 1.21, "direct_absorption_at_589_nm_per_μm": 9.2, "efficiency_of_an_ideal_solar_cell_0.5_μm_thick_by_direct_absorption_percent": 28.7}, "ground_state": {"method": "r²SCAN+U", "program": "dft", "energy_above_hull_meV_per_atom": 81, "magnetic_order": "antiferromagnetic"}, "notes_on_the_results": {"notes": ["Every transition is moved up by 0.67 eV, which makes the least direct gap 1.16 eV, as in HSE06. The band gap in HSE06 is 1.04 eV, and without phonons nothing is absorbed between the two.", "The transition across r²SCAN+U's least direct gap, at a point near k = (0.43, 0.11, −0.83), is weak: its Kane energy 2|p|²/m is 0.02 eV, as a mean over polarisations. No transition at that point up to 3.0 eV higher has a mean Kane energy of 1 eV. But absorption is strong just above that gap, so the transition across the least direct gap doesn't describe the edge.", "Up to 8 eV, the mean ε₂, smoothed by 0.1 eV, has peaks of 7.1 at 1.5 eV, 2.5 at 3.0 eV and 6.8 at 6.8 eV.", "Light of 589 nm lies above the direct gap, so the index there is the real part of a complex one, which we haven't tested and which can change fast with the wavelength. The mean index rises by 0.2028 from 656 to 486 nm, for an Abbe number of 6.1, which doesn't count, since the crystal absorbs at or near those wavelengths.", "Sunlight (AM1.5G) offers 46.4 mA/cm² above the band gap of 1.04 eV, of which a film 500 nm thick on a mirror, with no reflection at its front, absorbs 42.1 by direct transitions. With only the radiative loss of a perfect absorber with that gap, a film's efficiency would be 28.7%. That is as uncertain as the absorption near the edge.", "The shift exceeds the gap that it corrects, so the strength of the absorption near the edge is uncertain. Where that absorption is strong, the index is uncertain too, even at long wavelengths. In a magnet one shift for all transitions is crude, and those within an ion's own shell, which colour many such crystals, are missing. If p, d or f levels of Bi form a band edge, spin–orbit coupling mixes them, which can brighten a weak or forbidden transition, though not one that parity forbids.", "The remaining notes are on the crystal's structure and ground state.", "The crystal's relaxation began in space group P2_1/c with 20 atoms in the primitive cell, and didn't keep that symmetry.", "Against the structure on which the magnetic orders were first compared, the lowest one's relaxation shifts atoms by up to 0.18 Å."]}, "run_times": {"this_property": ["HSE06 single point with band energies (20 atoms, 36 k-points, bands at 8 k-points, spin-polarised): 1.7 min on 16 vCPUs (AMD EPYC).", "r²SCAN+U single point with independent-particle optics (20 atoms, 150 k-points, 75-point k-mesh for the optics, 164 bands, k·p interpolation between the k-points, spin-polarised): 1.8 min on 16 vCPUs (AMD EPYC).", "r²SCAN+U single point with independent-particle optics (20 atoms, 150 k-points, 1 k-point for the optics, 34 empty bands, spin-polarised): 1.9 min on 16 vCPUs (AMD EPYC).", "Together these used 87 vCPU-minutes."]}}